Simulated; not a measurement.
{"formula": "CsTlSnCl4", "space_group": "I4mm", "property": "refractive index and optical absorption", "method": {"name": "r²SCAN+rVV10 by independent particles, moved to HSE06's gap, without excitons, local fields, phonons or spin–orbit coupling", "program": "dft", "known_error": "In our tests on 54 crystals with direct gaps over 1.2 eV, it missed the refractive index measured below the gap by 3% on average, while Abbe numbers were about a quarter too high, and absorption near the edge was often only half the measured."}, "notes": ["If p, d or f levels of Tl form a band edge, spin–orbit coupling mixes them, which can shrink the spread between polarisations.", "The onsets share the error of HSE06's gap. In our tests on ten halides of Tl or Pb, HSE06 without spin–orbit coupling missed the measured gap by 0.3 eV on average, either way.", "If this is a halide perovskite, its gap with the coupling is far too narrow: in our tests by 0.5 eV with germanium, and in static cubic cells by 1.1 to 2.1 with tin and 1.5 with lead.", "Coordinates of k are in the reciprocal axes of the conventional cell.", "The remaining notes are on the crystal's structure and ground state.", "Without spin–orbit coupling, the gap in r²SCAN+rVV10 of a halide of Tl or Pb is typically about 10% too narrow.", "With spin–orbit coupling a gap in r²SCAN+rVV10 is usually too narrow, so it needn't be nearer the real one than the gap without."], "caution": "Some of these results are doubtful; see the notes after them.", "values": {"refractive_index_at_long_wavelengths": 2.03, "electronic_permittivity": 4.11, "refractive_index_at_589_nm": 2.33, "refractive_index_at_589_nm_by_polarisation": {"across c": 2.46, "along c": 2.05}, "birefringence_at_long_wavelengths": 0.097, "birefringence_at_589_nm": 0.411, "abbe_number": null, "onset_of_direct_absorption_at_1_per_μm_eV": 2.22, "onset_above_band_gap_eV": 0.0, "onset_of_direct_absorption_at_10_per_μm_eV": 2.33, "direct_absorption_at_589_nm_per_μm": 0, "efficiency_of_an_ideal_solar_cell_0.5_μm_thick_by_direct_absorption_percent": 18.0}, "structure": {"cell": {"a": 5.461, "c": 16.544}, "sites": [["Cs", "2a", 0, 0, 0], ["Tl", "2a", 0, 0, 0.2797], ["Sn", "2a", 0, 0, 0.6415], ["Cl", "2a", 0, 0, 0.455], ["Cl", "2a", 0, 0, 0.7991], ["Cl", "4b", 0, 0.5, 0.148]], "relaxed_in": "r²SCAN+rVV10", "starting_structure": "a calculated one from the Alexandria database"}, "ground_state": {"method": "r²SCAN+rVV10", "program": "dft", "energy_above_hull_meV_per_atom": 78, "magnetic_order": "none"}, "notes_on_the_results": {"notes": ["Every transition is moved up by 0.38 eV, which makes the least direct gap 2.22 eV, as in HSE06. That is also its band gap.", "The transition across r²SCAN+rVV10's least direct gap, at the zone-boundary point k = (0.5, 0.5, 0), is allowed: its Kane energy 2|p|²/m is 3.50 eV, as a mean over polarisations (5.2 across c and 0.00 along c). Another strong transition lies only 0.04 eV higher, and isn't counted.", "Some polarisation reaches 1 per μm at 2.22 eV, and at 3.27 eV all of them do, a spread of 1.05 eV. By axis, it is first reached at 2.22 eV across c and 3.27 eV along c.", "Up to 9 eV, the mean ε₂, smoothed by 0.1 eV, has peaks of 2.7 at 3.8 eV, 5.9 at 6.2 eV and 3.6 at 7.5 eV.", "The mean index doesn't rise from 656 nm to 486, where it is 2.21 and 2.20, so it has no Abbe number.", "Sunlight (AM1.5G) offers 10.3 mA/cm² above the band gap of 2.22 eV, of which a film 500 nm thick on a mirror, with no reflection at its front, absorbs 10.2. With only the radiative loss of a perfect absorber with that gap, a film's efficiency would be 18.0%.", "Spin–orbit coupling, which is left out, narrows the least direct gap by 0.20 eV, and may move the onsets by as much. The absorption at 589 nm could then be much stronger."]}, "run_times": {"this_property": ["HSE06 single point with band energies (7 atoms, 75 k-points, bands at 4 k-points): 31 s on 16 vCPUs (Intel Xeon).", "r²SCAN+rVV10 single point with independent-particle optics (7 atoms, 75 k-points, 75 bands, k·p interpolation between the k-points): 42 s on 4 vCPUs (Intel Xeon).", "r²SCAN+rVV10 single point with independent-particle optics (7 atoms, 75 k-points, 1 k-point for the optics, 15 empty bands): 35 s on 4 vCPUs (Intel Xeon).", "Together these used 13 vCPU-minutes."]}}